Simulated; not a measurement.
{"film": "amorphous In–Ga oxide (In:Ga = 1:2)", "defect": "one added H", "method": "Plane-wave PAW DFT in VASP 6.6.1, with the potentials In_d, Ga_d_GW, Zn, O and H, at 450 eV, in a periodic amorphous cell of about 72 metal atoms, made self-consistent at the one k-point (¼, ¼, ¼). Each run begins with a rough one in PBEsol, which in a charged cell gives a BRMIX warning, as it starts from neutral atoms. Every run is a single point at a structure that r²SCAN relaxed in our DFT code, in a cell that a learned potential had quenched. A defect's structure is a minimum from a search about one site. It needn't be the lowest there, nor its charge the stable one. The cell has one defect for about 100 O, and a uniform background cancels any charge. Its O are matched to the perfect film's by the least movement, which also names any vacant site, and a distance from the defect is from the nearest of that site and its H. r²SCAN and LAK are meta-GGAs, and HSE06 is a screened hybrid. A shift is a core electron's binding energy, as XPS sees it, less its element's mean in the perfect cell. An initial-state shift has no hole, and is that of the depth of r²SCAN's 1s level, for the metals too. A shift with the hole comes from the cost in total energy of taking an electron from one atom's O 1s, In 3d, Ga 2p or Zn 2p shell and out of the cell, while the valence electrons relax, without spin, and the atoms and the other core electrons are held. That cost less the 1s level's depth is set against its mean over eight O, or two atoms of that metal, drawn at random from the perfect cell, and the difference is added to the initial-state shift. A defect's cell is aligned with the perfect one on the levels of the half of the atoms that lie furthest from the defect. The atoms described are any hydroxyl's O, the nearest metal to any H on metal and, where electrons are trapped, the nearby metal or pair of metals whose spheres gain most s electrons in r²SCAN. Beside an H, those must also match the metals that hold the electrons in our DFT code. If that leaves no O or no metal, the most changed one is added, which is that within 4 Å whose 1s level the defect moves most, up or down. In, Ga and Zn count as bonded to O within 2.65, 2.35 and 2.5 Å, and to H within 2.45, 2.2 and 2.25, and H to O within 1.3.", "film's_making": "The film is modelled by 8 cubic, periodic and stoichiometric cells of 180 atoms, with no surface and no hydrogen of their own. A learned potential cooled each from a melt, at 10 K/ps from 1,900 to 700 K, at no pressure. r²SCAN relaxed the cells to zero pressure, though a cube keeps a shear stress of about 1 GPa, and aged them: it put a vacancy (neutral, and +2) or a proton at each O, or a hydride beside each metal atom, relaxed, undid that and relaxed again, and kept any form that was over 0.04 eV lower with no O–O or metal–metal bond. A wider search can still find lower ones. A sputtered or ALD film isn't made so, and its structure may differ.", "known_errors": "An initial-state shift can have the wrong sign beside a defect: in our first 450 or so defects, r²SCAN's hole added 0.4 to 1.0 eV at a hydroxyl, and took 0.3 to 1.0 eV from a metal with trapped electrons, 0.2 ± 0.1 from a hydride's metal and 0.1 ± 0.2 from an O beside a vacancy. Beside a charged defect that was alone, with no free carriers, the shifts would be roughly 0.2 eV higher for each positive charge and lower for each negative one, which can be 100% of them, and that isn't added. The few drawn atoms leave the zero of the shifts with a hole unsure by about 0.04 eV, or 8% of a shift of 0.5 eV. In five defects' cells, a cutoff of 600 eV or four k-points moved r²SCAN's shifts by at most 0.01 eV, or 2% of their mean size. Between gases, such shifts were within about 5% of those of PySCF with all electrons, though each metal had only two or three gases. No larger cell was tried, and no second code has repeated a film.", "lab_check": "Against hydroxyls' measured O 1s shifts in eight crystalline hydroxides and oxyhydroxides, r²SCAN's were 14% (0.16 eV) off on average, mostly too small, which passes our bar of 25%. LAK's and HSE06's were 12% off. In amorphous InGaZnO₄, ZnGa₂O₄ and ZnAl₂O₄, seven separations of O 1s from a metal's line, less the same in that metal's own oxide, were 92% (0.23 eV) off in r²SCAN, which misses that bar, though the sources themselves scatter by 0.1 to 0.3 eV. The shifts of metal–metal bonds in GaSe and InSe had the right sign and were 33% too small, but are too few for a test. No shift at a vacancy or a hydride was checked.", "series": "XPS shifts: added H atoms in amorphous In–Ga oxide (In:Ga = 1:2)", "cell": {"name": "cell 8, site 115", "atoms_with_no_defect": "In24 Ga48 O108", "side_Å": 13.18, "film's_density_g/cm³": 5.82}, "charge": "−1", "hydrogen_is": "H on metal", "atoms_within_4_Å_of_the_defect_or_described_below,_by_their_numbers_in_this_cell,_xyz_in_Å": "H 180: 0.00 0.00 0.00; Ga 46: 0.05 -0.75 -1.63; In 19: 0.78 -0.46 1.89; In 15: -2.11 0.00 1.11; O 126: -1.07 0.66 -2.17; O 85: -0.96 -1.60 1.72; O 144: 1.69 -1.64 -1.25; O 115: 2.45 0.62 1.25; O 159: -1.01 -2.28 -1.44; O 150: -0.76 1.03 2.71; O 120: -2.46 1.81 0.22; O 134: 2.07 -2.15 1.19; In 3: 3.25 -0.75 -0.19; O 83: 1.37 3.01 -0.65; Ga 28: -2.27 2.07 -1.68; O 106: -3.43 -0.80 -0.26; Ga 66: 1.52 -3.34 -0.29; Ga 27: -2.76 -2.27 -1.06; O 103: 0.30 -1.26 -3.53", "about_this_form": ["This form came from a search for H on metal, which usually isn't the lowest at this charge: in r²SCAN a hydroxyl beside a metal–metal bond is often lower.", "The film doesn't go back once this defect is undone, so its changes include a lasting rearrangement."], "atoms": [{"line": "O 1s of atom 134", "is": "the most changed O within 4 Å", "neighbours_(and_how_many_O_each_metal_has)": "Ga at 1.96 Å (5 O), Ga at 1.98 Å (5 O), In at 2.23 Å (5 O), In at 2.29 Å (5 O)", "from_the_defect_Å": 3.21, "in_the_perfect_film": "Ga at 1.85 Å (4 O), Ga at 2.09 Å (5 O), In at 2.27 Å (6 O), In at 2.40 Å (6 O)", "moved_from_there_Å": 0.34, "initial-state_shift_in_r²SCAN_eV": -0.41, "of_which_the_change_from_the_perfect_film_eV": -0.56, "shift_with_the_hole_eV": {"r²SCAN": -0.67, "LAK": -0.71, "HSE06": -0.7}}, {"line": "Ga 2p of atom 46", "is": "the nearest metal to an H on metal", "neighbours": "O at 1.87, 1.88, 1.91 and 1.98 Å; H at 1.80 Å; nearest metal In at 3.05 Å", "from_the_defect_Å": 1.8, "in_the_perfect_film": "O at 1.78, 1.82, 1.86 and 1.87 Å; nearest metal In at 3.04 Å", "moved_from_there_Å": 0.22, "initial-state_shift_in_r²SCAN_eV": -0.2, "of_which_the_change_from_the_perfect_film_eV": 0.25, "shift_with_the_hole_eV": {"r²SCAN": -0.44, "LAK": -0.43, "HSE06": -0.44}}], "other_atoms_within_4_Å": {"columns": "the atom (and its neighbours), its distance from the defect in Å, its initial-state shift in r²SCAN, and the change in that from the perfect film, in eV", "rows": ["In 19 (5 O and 1 H, was 6 O) 2.09 -0.09 -0.05", "In 15 (5 O and 1 H, was 5 O) 2.38 -0.31 -0.17", "O 126 (InGa2) 2.51 -0.37 -0.22", "O 85 (In3) 2.54 -0.30 -0.48", "O 144 (InGa2, was In2Ga) 2.67 -0.41 0.10", "O 115 (In2Ga) 2.82 -0.24 0.38", "O 159 (InGa2) 2.88 -0.39 -0.16", "O 150 (In4) 3.00 0.22 -0.14", "O 120 (InGa2) 3.06 -0.17 -0.11", "In 3 (5 O, was 6 O) 3.34 0.09 0.27", "O 83 (Ga2) 3.37 -1.00 -0.03", "Ga 28 (5 O) 3.50 -0.53 -0.08", "O 106 (InGa2) 3.53 -0.35 -0.12", "Ga 66 (5 O, was 4 O) 3.68 -0.20 -0.36", "Ga 27 (4 O) 3.72 -0.24 -0.12", "O 103 (In2Ga) 3.76 -0.42 -0.38"]}, "initial-state_shifts_in_r²SCAN_of_the_cell's_108_O": {"mean_change_from_the_perfect_film_of_the_11_within_4_Å_eV": -0.16, "greatest_eV": {"here": 0.96, "at_the_same_sites_in_the_perfect_film": 0.97}, "number_over_+0.8_eV": {"here": 2, "at_the_same_sites_in_the_perfect_film": 3}}, "rough_addition_to_the_shifts_beside_the_defect_if_it_were_alone,_with_no_background_or_free_carriers,_as_a_point_charge_in_the_film's_calculated_static_permittivity_eV": -0.2, "mean_seconds_for_one_hole_on_16_vCPUs,_with_the_last_two_starting_from_r²SCAN's_orbitals": {"the start in PBEsol": 373, "r²SCAN": 664, "LAK": 780, "HSE06": 3580}, "run_times": ["r²SCAN ground state, with core levels and field gradients, in VASP, 2 runs (180 to 181 atoms): 630 to 852 s each on 16 vCPUs (AMD EPYC).", "single points with a core hole in r²SCAN, then LAK, then HSE06, in VASP, 2 runs (181 atoms): 4,901 to 5,897 s each on 16 vCPUs (AMD EPYC).", "LAK ground state, with core levels and field gradients, in VASP (181 atoms): 807 s on 16 vCPUs (AMD EPYC).", "HSE06 ground state, with core levels and field gradients, in VASP (181 atoms): 4,526 s on 16 vCPUs (AMD EPYC)."]}